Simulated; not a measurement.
{"material": "amorphous Ta₉₂Zr₈ oxide", "family": "amorphous high-κ oxides", "design": {"base": "Ta", "second": "Zr", "second_percent": 8, "third": null, "third_percent": 0, "fourth": null, "fourth_percent": 0, "nitrogen": 0}, "nominal_atomic_percent": {"O": 71.1, "Ta": 26.59, "Zr": 2.31}, "method": "One cell of this glass, which learned potentials quenched from the melt and DFT then relaxed. One cell's values scatter about the glass's. Springs kept the hot anions from pairing. So fast a quench leaves more disorder than a real glass has, and the composition may really crystallise or unmix. VASP then calculated the cells in r²SCAN+rVV10 at one k-point, without spin. A cell counts as relaxed if no force is over 0.15 eV/Å. A learned potential proposes how the ions follow a strain or a field, and directions in which it slides are pinned. That can leave one cell's modulus a fifth too high. The moduli are Voigt's averages, an upper bound. Neighbours are counted within 1.32 times the cation's usual distance to its three nearest anions, and their means are over the cations. The mean bond length averages each kind of bond's median. The formation energy is from the elements' crystals and molecules, whose runs had their own cutoff and k-meshes, with no correction. The electrons' responses are plain r²SCAN's. The spectrum is of independent electrons on a finer mesh, with the empty bands raised by HSE06's shift. Tauc's line is fitted where α is 30,000 to 200,000 per cm, and no gap is given where it ends well below the cells' lowest transitions. The index is at 633 nm, from ε∞ in a finite field, with that spectrum's dispersion.", "check_against_measurements": {"summary": "Against measurements on dense films and bulk glasses of oxides and oxynitrides, this method's mean error, and its root-mean-square error in a change, were: density 1% low and 5% (45 cases); Young's modulus 18% low and 21% (29 cases); index 1% high and 3% (34 cases); dielectric constant κ 3% low and 37% (76 cases); Tauc gap 13% low and 23% (31 cases, and 1 with no value). Over amorphous materials of all sorts, they were 1% high and 2% for 50 bond lengths, and 1% high and 13% for 53 coordination numbers. No formation energy or thermal conductivity was compared.", "properties": {"density": {"bar": "met", "least_change_taken_as_resolved": "12%"}, "Young's modulus": {"bar": "missed, with an error in a change of 21% (23% among films), against a bar of 11% and 64% for predicting no change", "least_change_taken_as_resolved": "26%"}, "refractive index": {"bar": "missed, with an error in a change of 4.1% among films, against a bar of 3.5% and 19% for predicting no change", "least_change_taken_as_resolved": "7%"}, "dielectric constant κ": {"bar": "missed, with an error in a change of 37% (45% among films), against a bar of 15% and 90% for predicting no change", "least_change_taken_as_resolved": "57%"}, "Tauc gap": {"bar": "missed, with an error in a change of 23%, against a bar of 9% and 39% for predicting no change", "least_change_taken_as_resolved": "26%"}, "mean bond length": {"bar": "missed, with an error in a change of 2.7% among films, against a bar of 2% and 22% for predicting no change", "least_change_taken_as_resolved": "4%"}, "mean coordination number": {"bar": "missed, with an error in a change of 13% (15% among films), against a bar of 10% and 69% for predicting no change", "least_change_taken_as_resolved": "17%"}}}, "atoms_in_the_cell": {"O": 69, "Ta": 26, "Zr": 2}, "density_g_per_cm3": 6.969, "youngs_modulus_gpa": 75.971, "mean_coordination": 5.429, "mean_bond_length_angstrom": 1.933, "formation_energy_ev_per_atom": -3.04, "static_dielectric_constant": 16.391, "refractive_index": 2.041, "tauc_gap_ev": 4.785, "bulk_modulus_gpa": 58.538, "shear_modulus_gpa": 29.591, "electronic_dielectric_constant": 3.999, "hse06_gap_between_levels_at_gamma_ev": 4.879, "failures": [], "structure_from_the_learned_potential": {"cubic_cell_side_angstrom": 11.25, "positions_angstrom": {"O": [[7.67, 9.826, 1.532], [9.303, 10.066, 3.838], [10.585, 3.934, 2.993], [1.112, 0.92, 7.727], [3.293, 0.537, 3.152], [6.545, 9.052, 4.745], [0.197, 7.305, 10.245], [5.451, 4.772, 8.549], [5.68, 1.724, 10.186], [6.093, 0.888, 4.305], [3.818, 1.96, 8.079], [1.742, 6.472, 8.071], [4.816, 8.28, 7.937], [8.933, 11.094, 10.241], [1.547, 9.158, 6.669], [8.719, 2.553, 8.819], [1.592, 3.599, 6.4], [7.594, 4.62, 7.18], [4.312, 2.97, 5.66], [3.674, 9.362, 0.126], [9.884, 0.585, 1.323], [2.404, 9.108, 3.144], [5.202, 10.986, 6.826], [0.192, 8.597, 4.514], [8.257, 5.128, 9.984], [2.267, 4.291, 9.62], [7.434, 4.273, 2.769], [5.072, 9.687, 2.403], [8.413, 7.654, 3.142], [8.632, 1.046, 6.034], [6.204, 2.485, 7.465], [11.063, 6.636, 2.765], [3.518, 3.195, 0.681], [5.904, 5.644, 5.329], [3.942, 8.855, 5.384], [2.203, 6.646, 4.996], [2.87, 0.87, 5.52], [7.328, 9.103, 7.279], [6.613, 9.394, 9.908], [1.404, 10.043, 9.328], [3.761, 5.156, 6.74], [0.959, 2.391, 1.35], [0.135, 2.538, 10.041], [10.002, 9.809, 8.132], [0.016, 1.195, 3.726], [11.227, 5.751, 6.295], [8.754, 6.131, 5.142], [5.951, 6.853, 10.603], [9.007, 8.568, 10.386], [7.258, 0.3, 8.362], [3.195, 6.999, 10.308], [6.001, 7.117, 2.725], [7.035, 3.216, 5.211], [4.227, 0.543, 0.768], [9.749, 3.49, 0.689], [1.044, 5.023, 0.484], [2.444, 1.435, 10.192], [9.738, 3.583, 6.529], [6.826, 1.708, 1.607], [8.85, 1.787, 3.469], [9.228, 6.826, 8.127], [9.512, 6.188, 0.627], [5.945, 3.999, 0.216], [10.522, 9.099, 1.486], [4.271, 10.748, 9.294], [4.965, 2.748, 2.937], [11.015, 10.975, 5.922], [1.771, 10.784, 0.887], [10.705, 5.034, 9.384]], "Ta": [[5.549, 9.232, 6.471], [9.813, 0.365, 4.698], [4.397, 1.569, 4.322], [0.449, 10.339, 7.629], [6.632, 8.837, 2.912], [8.081, 9.906, 8.845], [9.639, 6.82, 10.006], [2.149, 8.504, 4.935], [10.608, 2.132, 2.224], [10.768, 5.205, 1.598], [2.675, 10.838, 10.441], [5.441, 0.919, 8.503], [5.194, 2.163, 0.733], [2.418, 1.971, 6.893], [1.916, 3.025, 11.008], [9.845, 3.487, 10.013], [6.371, 5.138, 10.113], [7.096, 2.509, 3.364], [9.205, 10.241, 0.598], [1.908, 5.486, 6.497], [8.136, 2.642, 6.969], [5.507, 4.303, 6.605], [10.204, 8.328, 3.163], [1.692, 6.105, 9.918], [3.299, 10.338, 1.981], [9.408, 5.499, 6.716]], "Zr": [[4.853, 8.435, 9.934], [7.201, 5.9, 3.857]]}}, "structure_relaxed_by_dft": {"cubic_cell_side_angstrom": 11.259, "positions_angstrom": {"O": [[7.684, 9.857, 1.496], [9.276, 10.077, 3.825], [10.597, 3.955, 3.001], [1.114, 0.927, 7.699], [3.316, 0.507, 3.144], [6.575, 8.998, 4.763], [0.203, 7.319, 10.257], [5.424, 4.784, 8.561], [5.696, 1.718, 10.198], [6.102, 0.846, 4.283], [3.801, 1.913, 8.114], [1.755, 6.478, 8.072], [4.865, 8.265, 7.937], [8.904, 11.14, 10.234], [1.577, 9.156, 6.672], [8.701, 2.553, 8.847], [1.563, 3.597, 6.39], [7.56, 4.636, 7.197], [4.286, 2.92, 5.707], [3.722, 9.358, 0.151], [9.906, 0.608, 1.303], [2.442, 9.069, 3.124], [5.214, 10.997, 6.818], [0.212, 8.643, 4.497], [8.271, 5.118, 9.999], [2.261, 4.294, 9.62], [7.439, 4.284, 2.833], [5.123, 9.737, 2.432], [8.44, 7.653, 3.127], [8.665, 1.068, 6.045], [6.192, 2.502, 7.519], [11.087, 6.661, 2.753], [3.513, 3.174, 0.675], [5.891, 5.626, 5.328], [3.957, 8.876, 5.385], [2.203, 6.643, 4.994], [2.866, 0.821, 5.525], [7.359, 9.144, 7.261], [6.658, 9.352, 9.886], [1.449, 10.064, 9.318], [3.733, 5.136, 6.736], [0.958, 2.406, 1.361], [0.113, 2.576, 10.062], [10.044, 9.815, 8.158], [0.012, 1.194, 3.733], [11.198, 5.794, 6.333], [8.706, 6.181, 5.181], [5.981, 6.852, 10.608], [9.056, 8.612, 10.399], [7.267, 0.293, 8.347], [3.218, 7.007, 10.309], [6.032, 7.161, 2.672], [7.002, 3.161, 5.254], [4.222, 0.538, 0.74], [9.747, 3.5, 0.708], [1.05, 5.032, 0.482], [2.401, 1.428, 10.19], [9.713, 3.617, 6.567], [6.833, 1.726, 1.616], [8.849, 1.792, 3.465], [9.17, 6.865, 8.164], [9.509, 6.21, 0.634], [5.932, 4.004, 0.221], [10.549, 9.134, 1.482], [4.326, 10.73, 9.33], [4.963, 2.746, 2.976], [11.006, 10.945, 5.92], [1.788, 10.758, 0.88], [10.697, 5.063, 9.384]], "Ta": [[5.566, 9.233, 6.469], [9.821, 0.362, 4.7], [4.394, 1.525, 4.337], [0.483, 10.347, 7.629], [6.688, 8.876, 2.914], [8.123, 9.909, 8.84], [9.651, 6.829, 10.031], [2.163, 8.506, 4.931], [10.605, 2.142, 2.232], [10.782, 5.219, 1.605], [2.706, 10.862, 10.459], [5.453, 0.908, 8.503], [5.201, 2.164, 0.721], [2.44, 1.981, 6.874], [1.898, 3.034, 11.016], [9.815, 3.511, 10.03], [6.376, 5.134, 10.115], [7.08, 2.499, 3.387], [9.225, 10.264, 0.568], [1.871, 5.485, 6.49], [8.123, 2.645, 6.986], [5.481, 4.3, 6.623], [10.223, 8.361, 3.152], [1.703, 6.118, 9.923], [3.328, 10.304, 1.973], [9.372, 5.537, 6.749]], "Zr": [[4.877, 8.44, 9.941], [7.181, 5.951, 3.852]]}}, "run_times": ["melt and quench on the learned potential PET-MAD-S 1.6 (with VASP's single points, to correct its pressure), 6 runs (97 to 100 atoms): 4,914 to 7,905 s each on 4 vCPUs (AMD EPYC, Intel Xeon).", "r²SCAN+rVV10 relaxation in VASP, 6 runs (97 to 100 atoms): 550 to 2,264 s each on 16 vCPUs (AMD EPYC, Intel Xeon).", "r²SCAN response to a field in VASP, 4 runs (97 to 100 atoms): 1,869 to 3,613 s each on 16 vCPUs (AMD EPYC).", "r²SCAN+rVV10 force constants in VASP, 4 runs (97 to 100 atoms): 549 to 1,031 s each on 16 vCPUs (AMD EPYC).", "r²SCAN+rVV10 elastic constants in VASP, 5 runs (97 to 100 atoms): 1,117 to 1,429 s each on 16 vCPUs (AMD EPYC).", "HSE06 levels in VASP, 4 runs (97 to 100 atoms): 266 to 379 s each on 16 vCPUs (AMD EPYC, Intel Xeon).", "r²SCAN optical spectrum in VASP, 4 runs (97 to 100 atoms): 595 to 1,040 s each on 16 vCPUs (AMD EPYC, Intel Xeon).", "r²SCAN response to a field in VASP (again, by damped steps, as the Born charges had missed their sum rule) (97 atoms): 4,244 s on 16 vCPUs (AMD EPYC).", "r²SCAN+rVV10 elastic constants in VASP, with no result: 878 s on 16 vCPUs (AMD EPYC)."]}